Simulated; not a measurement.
{"formula": "La3Fe4Ga4", "space_group": "I-43m", "property": "magnetic ground state among collinear orders", "method": {"name": "r²SCAN", "program": "dft", "known_error": "On metals of V to Ni other than oxides and halides in our tests, it told rightly whether a magnet has a net moment or is an antiferromagnet in 82 of 96, made strong magnets' net moments 14% too large on average, and gave moments to 13 of 22 that have no magnetic order. Its competing phases and elements may have used any of our builds. Put on one zero, their energies agreed within 0.13 meV per atom in nine of ten, but about one magnetic run in fifty ended in another state."}, "notes": ["The moments are spins alone, and a site's is that within a sphere whose radius is about 0.4 of its atom's shortest bond.", "r²SCAN puts the magnetic metals Cr, Fe and Co too low in energy beside many of their compounds, so one that has been made can seem unstable, most of all where that element is among its competing phases.", "Plain r²SCAN's moments in the antiferromagnetic metals that we tested were about right where the measured ones are large, but 1 to 2 μB too high where those are about 2 μB or less. Plain r²SCAN also gives moments, small or large, to many metals that have no magnetic order."], "caution": "Some of these results are doubtful; see the notes after them.", "structure": {"cell": {"a": 7.679}, "sites": [["La", "6b", 0, 0.5, 0.5], ["Fe", "8c", 0.1145, 0.1145, 0.1145], ["Ga", "8c", 0.3003, 0.3003, 0.3003]], "relaxed_in": "r²SCAN", "starting_structure": "a calculated one from the Alexandria database"}, "values": {"magnetic_order": "antiferromagnetic", "kind_of_order_is_decided_in_this_method": true, "net_moment_μB_per_formula_unit": 0.0, "site_moments_μB": {"La": [0.03, -0.03, 0.0], "Fe": [2.77, -2.77], "Ga": [0.07, -0.07, 0.0]}, "list_of_orders": [{"order": "the ground state's order (spins opposed in none of the Fe–Fe pairs at 2.40 Å and half at 4.87 Å)", "energy_meV_per_magnetic_atom": -17.5}, {"order": "spins opposed in none of the Fe–Fe pairs at 2.40 Å and all at 4.87 Å", "energy_meV_per_magnetic_atom": -12.4}, {"order": "parallel spins", "energy_meV_per_magnetic_atom": 0}, {"order": "spins opposed in half of the Fe–Fe pairs at 2.40 Å and half at 4.87 Å", "energy_meV_per_magnetic_atom": 80}]}, "ground_state": {"method": "r²SCAN", "program": "dft", "energy_above_hull_meV_per_atom": 159}, "notes_on_the_results": {"notes": ["By their coarse meshes of k-points, the list's energies can be several meV off.", "Spins are parallel out to 2.49 Å, and opposed in half of the Fe–Fe pairs at 4.84 Å and in 2/3 at 6.18 Å. The spins form (110) layers 1.2 to 2.9 Å apart, three up and three down.", "This is the lowest state found from eight collinear starts. The list's distances and energies, per Fe, are from rougher runs with fewer k-points, on the structure relaxed from parallel spins. With the two compared states relaxed and with the full k-points, this state lies 33 meV per Fe below parallel spins. The list leaves out further states, from +94 up.", "By our own fit to the orders' energies, the couplings compete. So a non-collinear order, which this search leaves out, may be lower.", "In its magnetic order, a distortion strains the crystal by up to 0.8% and shifts atoms by up to 0.09 Å, which is averaged out in the structure that is given."]}}